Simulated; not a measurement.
{"material": "amorphous Nb₀.₆Dy₀.₄O₂.₁ on 4H-SiC", "family": "amorphous insulators on GaN and silicon carbide", "design": {"channel": "4H-SiC", "host": "Nb", "guest": "Dy", "share": 0.4, "nitrogen": 0}, "what": "one cell of amorphous Nb₀.₆Dy₀.₄O₂.₁", "formula": "Dy13Nb19O67", "method": "Quenched from the melt with the learned potential PET-MAD, which also gave the vibrations, and relaxed with its cell in r²SCAN (our DFT code). The gap with vibrations is from one snapshot, so its difference from the gap at rest is noisy. A gap is at Γ. It passes over one filled level for every 20 anions, and up to as many empty ones that are spread over fewer than ten atoms. The number of empty levels that are passed over is 1 in r²SCAN, 1 in HSE06, and in dielectric-dependent PBE0 1 at rest and 3 in the snapshot. So those four gaps may not all end on the same level. With 1 empty level passed over in each, and the same filled ones, the gaps would be 3.74, 4.86, 5.63 and 5.32 eV. Our DFT code is version 0.2.0, and VASP is version 6.6.1, in our patched build r10. PET-MAD gives forces in two ways, as the gradient of its energy and by a quicker direct prediction, which needn't agree with it. This cell was quenched with the gradient, and the glasses in the method's own check against measurements with the direct forces. The optical permittivity is from r²SCAN in VASP.", "check_against_measurements": {"summary": "Barriers for holes were compared with 18 photoemission values from three groups, mostly of simple oxides on GaN. A change of insulator within one group's values was 0.63 eV off, against 1.03 eV for predicting no change, but among the metal oxides alone it was hardly better than predicting no change. Barriers for electrons failed the same check (1.6 eV off, no better than no change), and oxynitrides, the interface's own dipole and the other properties are unchecked.", "properties": {"barrier for holes": {"bar": "missed, with an error in a change of 0.63 eV, where 0.5 was allowed and predicting no change gives 1.03", "least_change_taken_as_resolved": "0.65 eV"}}, "failed": {"barrier for electrons": "an error in a change of 1.63 eV, against a bar of 0.50 and 1.60 for predicting no change"}}, "known_limit": "Against 12 measured cases on GaN and SiC, ten of this method's conduction edges were within about 0.8 eV, as often high as low. MgO's was about 3 eV too low, and that of an oxide of Al and Ti 1.5 eV too high. So a change in the barrier for electrons between insulators was no better than predicting none. Where our DFT code holds a lanthanide's 4f shell in the core, it uses pslibrary's PAW files with an added f projector. That projector was set by agreement with VASP, so a repeat in VASP isn't wholly independent.", "caveats": ["The learned potential treated Dy as Y. DFT has Dy with its 4f shell in the core, so the edges leave out any 4f levels.", "By our own rule, a cell is partly crystallised if its cations' strongest Bragg peak is over half a perfect crystal's. Glassy ones have 0.15 to 0.4 of it, and some lie between.", "The hybrid's gaps of these glasses can miss those of real films by about 2 eV either way. Silica's is 9.9 eV against a measured 8.9 (Afanas'ev and Stesmans, 2000), and MgO's barriers on GaN are 2.3 eV for holes and 0.1 for electrons, against a measured 1.2 and 2.8 (Supardan and colleagues, 2019)."], "quench_ps": 13.8, "partly_crystallised": false, "density_g_cm3": 5.761, "optical_permittivity_zz": 3.993, "gap_ev": {"r2scan": 3.743, "hse06": 4.857, "dielectric_dependent_pbe0": 5.634, "dielectric_dependent_pbe0_with_vibrations": 5.587}, "cations": {"Dy": {"anions_around": 7.0, "median_bond_angstrom": 2.314}, "Nb": {"anions_around": 5.737, "median_bond_angstrom": 1.969}}, "largest_force_left_ev_angstrom": 0.062, "structure_from_learned_potential": {"lattice_angstrom": [[11.245, 0.0, 0.0], [0.0, 11.245, 0.0], [0.0, 0.0, 11.245]], "sites_fractional": [["O", 0.3788, 0.502, 0.6956], ["O", 0.1205, 0.0984, 0.0813], ["O", 0.743, 0.8331, 0.7987], ["Dy", 0.6169, 0.7716, 0.1154], ["Dy", 0.3594, 0.4667, 0.0764], ["O", 0.42, 0.8022, 0.7724], ["Nb", 0.7086, 0.0401, 0.526], ["Dy", 0.8791, 0.9324, 0.2991], ["O", 0.6367, 0.1979, 0.5433], ["O", 0.0766, 0.4379, 0.3741], ["Nb", 0.9266, 0.4064, 0.8268], ["O", 0.2763, 0.9721, 0.8947], ["O", 0.9976, 0.3375, 0.1746], ["Dy", 0.0888, 0.6465, 0.7402], ["O", 0.9046, 0.9258, 0.0957], ["O", 0.8699, 0.5228, 0.2125], ["O", 0.4943, 0.4118, 0.2287], ["O", 0.2369, 0.9555, 0.4003], ["O", 0.6282, 0.6084, 0.8547], ["O", 0.4695, 0.6338, 0.1496], ["Dy", 0.9377, 0.1876, 0.0521], ["Nb", 0.4714, 0.1428, 0.5958], ["O", 0.7756, 0.7239, 0.0005], ["O", 0.107, 0.7914, 0.5945], ["O", 0.7984, 0.5437, 0.4646], ["O", 0.8799, 0.2929, 0.4326], ["O", 0.0053, 0.2408, 0.866], ["O", 0.3145, 0.3881, 0.4429], ["Nb", 0.3506, 0.7566, 0.91], ["O", 0.4519, 0.8045, 0.3195], ["Nb", 0.6091, 0.0844, 0.1087], ["O", 0.5116, 0.168, 0.2232], ["Dy", 0.0861, 0.8193, 0.0491], ["O", 0.8739, 0.0629, 0.8794], ["Dy", 0.5974, 0.7754, 0.4582], ["Nb", 0.2107, 0.5258, 0.4139], ["Nb", 0.4741, 0.5119, 0.5421], ["O", 0.9895, 0.9486, 0.4633], ["O", 0.183, 0.7399, 0.8849], ["Nb", 0.1484, 0.058, 0.2482], ["O", 0.8666, 0.294, 0.6952], ["O", 0.5789, 0.6308, 0.5802], ["Nb", 0.8382, 0.9136, 0.942], ["Nb", 0.9991, 0.5043, 0.0768], ["Dy", 0.7381, 0.3774, 0.558], ["Nb", 0.2213, 0.0537, 0.7613], ["O", 0.6752, 0.9431, 0.0005], ["O", 0.2483, 0.1991, 0.8343], ["O", 0.9022, 0.6882, 0.7038], ["O", 0.9647, 0.8242, 0.8827], ["O", 0.0997, 0.2032, 0.6445], ["O", 0.7616, 0.0644, 0.3786], ["O", 0.0293, 0.6587, 0.1222], ["O", 0.7492, 0.1616, 0.0969], ["O", 0.4172, 0.1695, 0.4324], ["O", 0.9679, 0.1187, 0.2533], ["Nb", 0.8459, 0.6258, 0.3353], ["Dy", 0.4369, 0.0009, 0.3282], ["O", 0.95, 0.5756, 0.9093], ["O", 0.3937, 0.6065, 0.4307], ["Nb", 0.9627, 0.1545, 0.7273], ["O", 0.8425, 0.0603, 0.6381], ["O", 0.5497, 0.969, 0.488], ["O", 0.0781, 0.4476, 0.7628], ["O", 0.6041, 0.9501, 0.213], ["O", 0.4043, 0.269, 0.6645], ["O", 0.1761, 0.5429, 0.5751], ["O", 0.7188, 0.7353, 0.2953], ["O", 0.561, 0.4046, 0.4573], ["O", 0.2748, 0.5359, 0.2412], ["O", 0.1974, 0.7012, 0.3681], ["O", 0.2703, 0.7687, 0.1147], ["O", 0.1489, 0.4619, 0.0354], ["O", 0.5742, 0.0542, 0.7002], ["O", 0.3848, 0.5943, 0.9188], ["O", 0.3109, 0.2871, 0.1677], ["O", 0.1513, 0.1914, 0.3577], ["Dy", 0.5556, 0.933, 0.8433], ["Nb", 0.1185, 0.8434, 0.4358], ["O", 0.9598, 0.7405, 0.3739], ["O", 0.4717, 0.8325, 0.9995], ["O", 0.4739, 0.381, 0.9324], ["O", 0.3051, 0.0364, 0.1879], ["Nb", 0.7934, 0.6616, 0.8411], ["O", 0.8856, 0.3823, 0.9889], ["Nb", 0.0036, 0.2795, 0.3316], ["Dy", 0.9183, 0.871, 0.6424], ["Nb", 0.5094, 0.4888, 0.8157], ["Dy", 0.2266, 0.3564, 0.6653], ["O", 0.0611, 0.9997, 0.7373], ["O", 0.3323, 0.0362, 0.6415], ["O", 0.4999, 0.0923, 0.9792], ["O", 0.8027, 0.4963, 0.76], ["Dy", 0.3117, 0.14, 0.0186], ["O", 0.7565, 0.8675, 0.5245], ["O", 0.593, 0.4172, 0.6956], ["Nb", 0.3461, 0.6955, 0.2425], ["Nb", 0.4111, 0.3014, 0.3013], ["O", 0.0792, 0.9024, 0.2468]]}, "structure_after_r2scan": {"lattice_angstrom": [[11.166, -0.203, 0.331], [-0.203, 11.637, 0.231], [0.331, 0.231, 10.998]], "sites_fractional": [["O", 0.3755, 0.4786, 0.7239], ["O", 0.125, 0.0801, 0.0732], ["O", 0.7615, 0.8533, 0.8027], ["Dy", 0.6146, 0.7798, 0.1279], ["Dy", 0.3526, 0.4667, 0.0805], ["O", 0.4276, 0.8147, 0.7697], ["Nb", 0.7057, 0.0374, 0.5235], ["Dy", 0.8747, 0.9136, 0.3097], ["O", 0.631, 0.1923, 0.5182], ["O", 0.0958, 0.4208, 0.3958], ["Nb", 0.9139, 0.4106, 0.8347], ["O", 0.2564, 0.9485, 0.9033], ["O", 0.0134, 0.3402, 0.1828], ["Dy", 0.0826, 0.6559, 0.7501], ["O", 0.9066, 0.9105, 0.104], ["O", 0.8814, 0.5193, 0.2283], ["O", 0.4097, 0.3877, 0.266], ["O", 0.2335, 0.9579, 0.3939], ["O", 0.6194, 0.6492, 0.8283], ["O", 0.473, 0.6271, 0.1522], ["Dy", 0.955, 0.1955, 0.0555], ["Nb", 0.4664, 0.1364, 0.5827], ["O", 0.7712, 0.7256, 0.0051], ["O", 0.109, 0.8116, 0.6103], ["O", 0.7979, 0.5427, 0.4792], ["O", 0.8826, 0.2869, 0.4285], ["O", 0.0069, 0.2538, 0.8552], ["O", 0.2987, 0.4087, 0.5187], ["Nb", 0.3583, 0.7535, 0.9119], ["O", 0.4628, 0.7956, 0.3146], ["Nb", 0.6208, 0.0817, 0.0954], ["O", 0.5148, 0.1663, 0.2001], ["Dy", 0.0992, 0.828, 0.0451], ["O", 0.8907, 0.0664, 0.8852], ["Dy", 0.5909, 0.7746, 0.4687], ["Nb", 0.2187, 0.5327, 0.4344], ["Nb", 0.4651, 0.4895, 0.5454], ["O", 0.9876, 0.9398, 0.4619], ["O", 0.191, 0.7286, 0.8898], ["Nb", 0.1439, 0.0508, 0.2436], ["O", 0.8464, 0.3066, 0.7082], ["O", 0.5347, 0.6319, 0.5846], ["Nb", 0.8531, 0.9173, 0.9448], ["Nb", 0.0054, 0.5141, 0.0783], ["Dy", 0.73, 0.3626, 0.5411], ["Nb", 0.2111, 0.0217, 0.7584], ["O", 0.6863, 0.944, 0.0025], ["O", 0.2355, 0.1667, 0.8168], ["O", 0.8936, 0.6926, 0.71], ["O", 0.985, 0.8396, 0.8745], ["O", 0.074, 0.236, 0.6153], ["O", 0.7696, 0.0567, 0.371], ["O", 0.0311, 0.6643, 0.1164], ["O", 0.7645, 0.1594, 0.0876], ["O", 0.4068, 0.1546, 0.4189], ["O", 0.989, 0.1204, 0.2652], ["Nb", 0.8499, 0.6248, 0.3442], ["Dy", 0.4356, 0.9847, 0.326], ["O", 0.9486, 0.577, 0.9143], ["O", 0.3894, 0.5872, 0.4172], ["Nb", 0.9523, 0.1731, 0.7167], ["O", 0.8343, 0.0718, 0.6351], ["O", 0.5463, 0.9634, 0.4817], ["O", 0.0627, 0.4588, 0.7575], ["O", 0.6055, 0.9559, 0.2129], ["O", 0.4048, 0.254, 0.6591], ["O", 0.1533, 0.5842, 0.5747], ["O", 0.7298, 0.7394, 0.3063], ["O", 0.5719, 0.4201, 0.447], ["O", 0.2495, 0.5518, 0.2404], ["O", 0.213, 0.7154, 0.379], ["O", 0.2789, 0.7733, 0.1117], ["O", 0.1557, 0.4762, 0.0276], ["O", 0.5697, 0.0508, 0.6876], ["O", 0.3937, 0.5987, 0.9186], ["O", 0.3165, 0.2757, 0.0962], ["O", 0.1912, 0.204, 0.3239], ["Dy", 0.577, 0.9266, 0.8378], ["Nb", 0.12, 0.8387, 0.4408], ["O", 0.967, 0.7319, 0.3859], ["O", 0.4823, 0.8294, 0.9982], ["O", 0.5072, 0.41, 0.9444], ["O", 0.3145, 0.0575, 0.188], ["Nb", 0.7865, 0.6606, 0.8501], ["O", 0.8991, 0.3791, 0.0032], ["Nb", 0.0238, 0.2851, 0.3405], ["Dy", 0.9151, 0.8823, 0.6525], ["Nb", 0.5232, 0.5047, 0.8119], ["Dy", 0.2219, 0.345, 0.6994], ["O", 0.0526, 0.0233, 0.7113], ["O", 0.3266, 0.0237, 0.6338], ["O", 0.5167, 0.0827, 0.9616], ["O", 0.7679, 0.4935, 0.8229], ["Dy", 0.3242, 0.1192, 0.9948], ["O", 0.7511, 0.8726, 0.5317], ["O", 0.592, 0.4278, 0.6782], ["Nb", 0.3459, 0.6911, 0.2404], ["Nb", 0.3669, 0.2419, 0.2619], ["O", 0.0816, 0.8967, 0.2454]]}, "run_times": ["r²SCAN and HSE06 on the channel's crystal in our DFT code (8 atoms): 8 s on 16 vCPUs (Intel Xeon).", "melt and quench of the insulator on the channel with PET-MAD, 10 runs (273 atoms): 925 to 1,387 s each on 16 vCPUs (AMD EPYC, Intel Xeon).", "r²SCAN relaxation of the stack in our DFT code, 10 runs (369 atoms): 254 to 592 s each on 16 vCPUs (Intel Xeon).", "melt, quench and vibrations of the glass with PET-MAD, on its energy's gradient, 6 runs (99 atoms): 3,919 to 4,119 s each on 4 vCPUs (AMD EPYC).", "r²SCAN relaxation of the glass in our DFT code, 6 runs (99 atoms): 216 to 819 s each on 16 vCPUs (AMD EPYC, Intel Xeon).", "levels of the glass in our DFT code, once with HSE06 and twice with dielectric-dependent PBE0, 6 runs (99 atoms): 260 to 465 s each on 16 vCPUs (AMD EPYC, Intel Xeon)."]}